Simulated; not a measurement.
{"formula": "Zr9Re4P", "space_group": "P6_3/mmc", "property": "Bader charges", "method": {"name": "r²SCAN, with Bader's analysis of the density", "program": "our DFT code", "known_error": "In our tests on over 100 crystals, our DFT code's and VASP's mean charges of an element differed by 0.01 e in the median, and by about 0.3 e at most, in perchlorates, where our DFT code's match a calculation with all the electrons."}, "notes": ["Sites are numbered by element in the order of the structure's list, and are given only where an element's atoms differ by 0.05 e or more.", "A Bader charge is not an oxidation state: in a salt it's usually smaller, and in an alloy it also counts how the atoms share the space.", "Our own script averages the atoms' charges, and gives any maximum of the density on a bond between two like atoms of a non-metal or metalloid to those atoms.", "Electrons between the atoms, as in an electride, count as an atom's unless the density has a maximum there.", "The values leave out spin–orbit coupling."], "caution": "The crystal's structure or ground state is in some doubt; see the notes after the results.", "structure": {"cell": {"a": 8.584, "c": 8.737}, "sites": [["Zr", "6h", 0.5379, 0.0758, 0.25], ["Zr", "12k", 0.1963, 0.3926, 0.0484], ["Re", "2a", 0, 0, 0], ["Re", "6h", 0.8939, 0.7878, 0.25], ["P", "2c", "1/3", "2/3", 0.25]], "relaxed_in": "r²SCAN", "starting_structure": "a calculated one from the Materials Project"}, "values": {"mean_charges_e": {"Zr": 0.97, "Re": -1.65, "P": -2.15}, "charges_of_unlike_sites_e": {"Zr1": 0.74, "Zr2": 1.09, "Re1": -0.94, "Re2": -1.88}, "mean_basin_volumes_Å3": {"Zr": 17.9, "Re": 23.4, "P": 24.0}}, "ground_state": {"method": "r²SCAN", "program": "our DFT code", "energy_above_hull_meV_per_atom": 20, "magnetic_order": "ferromagnetic", "kind_of_order_is_decided_in_this_method": false}, "notes_on_the_results": {"notes": ["The remaining notes are on the crystal's structure and ground state.", "The magnetic order is undecided, since the lowest states are too close to rank with confidence. DFT often gives a metal weak moments that the real one lacks, so this one's may not be real."]}, "run_times": {"this_property": ["Our DFT code, r²SCAN single point with Bader charges (28 atoms, 6×6×6 k-mesh, spin-polarised): 2.1 min on 16 vCPUs (AMD EPYC)."]}}